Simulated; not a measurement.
{"material": "MgS₀.₁₈₇₅Se₀.₈₁₂₅/InP on InP(110)", "family": "junctions between semiconductors of different families", "design": {"substrate": "InP", "face": "110", "first": "MgS0.1875Se0.8125", "second": "InP"}, "junction": "MgS₀.₁₈₇₅Se₀.₈₁₂₅/InP on InP(110)", "substrate": "InP", "face": "110", "method": "VASP. Each layer is strained to the substrate's lattice and relaxed in r²SCAN+rVV10. Its band edges are HSE06's, plus the shift that spin–orbit coupling gives the valence edge in r²SCAN. A superlattice of the two, relaxed in r²SCAN, lines them up. An alloy's conduction edge is the centre of its lowest unfolded valley. Its valence edge comes from the centre of its cell's three top levels, split again by the standard three-band formula, with its parents' calculated splitting under this strain and the cell's own strength of spin–orbit coupling.", "check_against_measurements": {"summary": "Against 14 measured junctions between families, the barrier for holes missed by 0.38 eV on average and by up to 0.75. Ten have germanium or its tin alloy as one side, six of them from one laboratory, and all ten steps came out too large in size. Only two join a III–V to a II–VI, and both came out about 0.2 eV too small. The other two, with silicon and copper chloride, came out 0.6 eV too small, and silicon-rich layers were left out of these rules after that was seen. Ten were measured on (001), where the offset depends on the interface's make-up, and all were calculated on (110). Barriers for electrons missed by 0.34 on average, their changes were no better than predicting none, and the gaps weren't scored.", "properties": {"barrier for holes": {"bar": "missed, with values 0.38 eV off on average against a bar of 0.34, though its error in a change is 0.17 where predicting no change has 0.49", "least_change_taken_as_resolved": "0.65 eV"}}, "failed": {"barrier for electrons": "an error in a change of 0.34 eV, against a bar of 0.17 and 0.33 for predicting no change"}}, "limits": "The atoms are at rest and the interfaces abrupt. Each layer is taken as coherent and uniform, whether or not it could be grown so. This method's gaps are mostly too small, by up to about 0.3 eV in cubic III–V compounds, 0.5 in cubic II–VI ones and 0.9 in ZnO, so it can close a narrow gap that is really open. Real interfaces between families mix and dope each other, which is left out. Against the centre of the top levels in cells of 256 atoms, in r²SCAN without spin–orbit coupling, an alloy's valence edge was mostly within 0.04 eV, but up to 0.12 too low in alloys of very unlike anions, whose highest, partly localised level lay up to 0.18 above it. The small cell also mixes the valleys, so the conduction edge can lie 0.3 eV above the cell's lowest level, and is then uncertain by about 0.1.", "definition": "A barrier is the step in energy that a carrier meets in passing from the first layer into the second, as the mean of the superlattice's two interfaces. For electrons it is the second layer's conduction edge less the first's, and for holes the first layer's valence edge less the second's.", "barriers_eV": {"HSE06": {"electrons": -0.759, "holes": -1.539}, "HSE06 with spin–orbit coupling": {"electrons": -0.759, "holes": -1.458}}, "alignment_as_calculated": "of type I, with both carriers in the second layer", "first_layer": {"material": "MgS0.1875Se0.8125", "cell": "one special quasirandom structure of 32 atoms", "unstrained_a_by_Vegards_law_A": 5.88, "mean_strain_in_plane_percent": 0.09, "strain_along_growth_axis_percent": -0.16, "mean_tensile_stress_in_plane_GPa": 0.1, "mean_bond_lengths_A": {"Mg–S": 2.471, "Mg–Se": 2.565}, "band_gap_eV": {"HSE06": 3.709, "HSE06 with spin–orbit coupling": 3.602}, "HSE06_valleys_above_conduction_edge_eV": {"Γ": [0.0], "X": [0.61, 0.61, 0.61], "Δ": [0.79, 0.8, 0.79], "L": [1.65, 1.65, 1.66, 1.66]}, "splitting_of_top_two_valence_bands_from_its_parents_under_this_strain_eV": 0.006, "small_cells_own_highest_level_above_the_valence_edge_eV": 0.013, "structure_before_relaxing": {"cell_A": [[8.323, 0.0, 0.0], [0.0, 11.77, 0.0], [0.0, 0.0, 8.311]], "symbols": ["Mg", "S", "Mg", "S", "Mg", "Se", "Mg", "Se", "Mg", "S", "Mg", "Se", "Mg", "Se", "Mg", "Se", "Mg", "Se", "Mg", "Se", "Mg", "Se", "Mg", "Se", "Mg", "Se", "Mg", "Se", "Mg", "Se", "Mg", "Se"], "positions_A": [[0.0, 0.0, 1.039], [0.0, 1.471, 3.117], [2.081, 2.942, 3.117], [2.081, 4.414, 1.039], [0.0, 0.0, 5.195], [0.0, 1.471, 7.272], [2.081, 2.942, 7.272], [2.081, 4.414, 5.195], [0.0, 5.885, 1.039], [0.0, 7.356, 3.117], [2.081, 8.828, 3.117], [2.081, 10.299, 1.039], [0.0, 5.885, 5.195], [0.0, 7.356, 7.272], [2.081, 8.828, 7.272], [2.081, 10.299, 5.195], [4.161, 0.0, 1.039], [4.161, 1.471, 3.117], [6.242, 2.942, 3.117], [6.242, 4.414, 1.039], [4.161, 0.0, 5.195], [4.161, 1.471, 7.272], [6.242, 2.942, 7.272], [6.242, 4.414, 5.195], [4.161, 5.885, 1.039], [4.161, 7.356, 3.117], [6.242, 8.828, 3.117], [6.242, 10.299, 1.039], [4.161, 5.885, 5.195], [4.161, 7.356, 7.272], [6.242, 8.828, 7.272], [6.242, 10.299, 5.195]]}, "structure_after_relaxing": {"cell_A": [[8.323, 0.0, 0.0], [0.0, 11.77, 0.0], [0.0, 0.0, 8.302]], "symbols": ["Mg", "S", "Mg", "S", "Mg", "Se", "Mg", "Se", "Mg", "S", "Mg", "Se", "Mg", "Se", "Mg", "Se", "Mg", "Se", "Mg", "Se", "Mg", "Se", "Mg", "Se", "Mg", "Se", "Mg", "Se", "Mg", "Se", "Mg", "Se"], "positions_A": [[0.002, 0.046, 1.098], [0.015, 1.489, 3.1], [2.019, 2.94, 3.05], [2.053, 4.424, 1.068], [0.006, 0.081, 5.13], [0.022, 1.493, 7.279], [2.069, 3.042, 7.328], [2.059, 4.41, 5.159], [0.06, 5.897, 1.099], [0.009, 7.34, 3.106], [2.02, 8.77, 3.118], [2.057, 10.289, 1.059], [-0.0, 5.926, 5.125], [0.006, 7.331, 7.271], [2.076, 8.83, 7.261], [2.058, 10.306, 5.169], [4.16, -0.026, 1.043], [4.148, 1.495, 3.099], [6.305, 2.885, 3.109], [6.271, 4.422, 1.062], [4.154, 0.013, 5.186], [4.136, 1.5, 7.281], [6.248, 2.948, 7.274], [6.263, 4.404, 5.169], [4.102, 5.801, 1.045], [4.156, 7.342, 3.095], [6.306, 8.761, 3.113], [6.266, 10.294, 1.059], [4.162, 5.863, 5.174], [4.155, 7.328, 7.276], [6.247, 8.825, 7.266], [6.263, 10.31, 5.169]]}}, "second_layer": {"material": "InP", "cell": "four atoms", "unstrained_a_by_Vegards_law_A": 5.885, "mean_strain_in_plane_percent": 0.0, "strain_along_growth_axis_percent": -0.0, "mean_tensile_stress_in_plane_GPa": -0.0, "mean_bond_lengths_A": {"In–P": 2.548}, "band_gap_eV": {"HSE06": 1.411, "HSE06 with spin–orbit coupling": 1.384}, "HSE06_valleys_above_conduction_edge_eV": {"Γ": [0.0], "L": [0.81, 0.81, 0.81, 0.81], "X": [0.97, 0.97, 0.97], "Δ": [1.04, 1.04, 1.04]}, "r2SCAN_splitting_of_top_two_valence_bands_eV": 0.0, "structure_before_relaxing": {"cell_A": [[4.161, 0.0, 0.0], [0.0, 5.885, 0.0], [0.0, 0.0, 4.161]], "symbols": ["In", "P", "In", "P"], "positions_A": [[0.0, 0.0, 1.04], [0.0, 1.471, 3.121], [2.081, 2.942, 3.121], [2.081, 4.414, 1.04]]}, "structure_after_relaxing": {"cell_A": [[4.161, 0.0, 0.0], [0.0, 5.885, 0.0], [0.0, 0.0, 4.161]], "symbols": ["In", "P", "In", "P"], "positions_A": [[0.0, 0.0, 1.04], [0.0, 1.471, 3.121], [2.081, 2.942, 3.121], [2.081, 4.414, 1.04]]}}, "superlattice_before_relaxing": {"cell_A": [[8.323, 0.0, 0.0], [0.0, 11.77, 0.0], [0.0, 0.0, 33.25]], "symbols": ["Mg", "S", "Mg", "S", "Mg", "Se", "Mg", "Se", "Mg", "S", "Mg", "Se", "Mg", "Se", "Mg", "Se", "Mg", "Se", "Mg", "Se", "Mg", "Se", "Mg", "Se", "Mg", "Se", "Mg", "Se", "Mg", "Se", "Mg", "Se", "Mg", "S", "Mg", "S", "Mg", "Se", "Mg", "Se", "Mg", "S", "Mg", "Se", "Mg", "Se", "Mg", "Se", "Mg", "Se", "Mg", "Se", "Mg", "Se", "Mg", "Se", "Mg", "Se", "Mg", "Se", "Mg", "Se", "Mg", "Se", "In", "P", "In", "P", "In", "P", "In", "P", "In", "P", "In", "P", "In", "P", "In", "P", "In", "P", "In", "P", "In", "P", "In", "P", "In", "P", "In", "P", "In", "P", "In", "P", "In", "P", "In", "P", "In", "P", "In", "P", "In", "P", "In", "P", "In", "P", "In", "P", "In", "P", "In", "P", "In", "P", "In", "P", "In", "P", "In", "P", "In", "P", "In", "P"], "positions_A": [[0.002, 0.046, 1.098], [0.015, 1.489, 3.1], [2.019, 2.94, 3.05], [2.053, 4.424, 1.068], [0.006, 0.081, 5.13], [0.022, 1.493, 7.279], [2.069, 3.042, 7.328], [2.059, 4.41, 5.159], [0.06, 5.897, 1.099], [0.009, 7.34, 3.106], [2.02, 8.77, 3.118], [2.057, 10.289, 1.059], [8.322, 5.926, 5.125], [0.006, 7.331, 7.271], [2.076, 8.83, 7.261], [2.058, 10.306, 5.169], [4.16, 11.744, 1.043], [4.148, 1.495, 3.099], [6.305, 2.885, 3.109], [6.271, 4.422, 1.062], [4.154, 0.013, 5.186], [4.136, 1.5, 7.281], [6.248, 2.948, 7.274], [6.263, 4.404, 5.169], [4.102, 5.801, 1.045], [4.156, 7.342, 3.095], [6.306, 8.761, 3.113], [6.266, 10.294, 1.059], [4.162, 5.863, 5.174], [4.155, 7.328, 7.276], [6.247, 8.825, 7.266], [6.263, 10.31, 5.169], [0.002, 0.046, 9.401], [0.015, 1.489, 11.403], [2.019, 2.94, 11.353], [2.053, 4.424, 9.371], [0.006, 0.081, 13.433], [0.022, 1.493, 15.582], [2.069, 3.042, 15.63], [2.059, 4.41, 13.461], [0.06, 5.897, 9.402], [0.009, 7.34, 11.408], [2.02, 8.77, 11.42], [2.057, 10.289, 9.361], [8.322, 5.926, 13.427], [0.006, 7.331, 15.573], [2.076, 8.83, 15.563], [2.058, 10.306, 13.472], [4.16, 11.744, 9.346], [4.148, 1.495, 11.402], [6.305, 2.885, 11.411], [6.271, 4.422, 9.365], [4.154, 0.013, 13.489], [4.136, 1.5, 15.584], [6.248, 2.948, 15.576], [6.263, 4.404, 13.471], [4.102, 5.801, 9.347], [4.156, 7.342, 11.397], [6.306, 8.761, 11.415], [6.266, 10.294, 9.362], [4.162, 5.863, 13.476], [4.155, 7.328, 15.579], [6.247, 8.825, 15.569], [6.263, 10.31, 13.472], [0.0, 0.0, 17.645], [0.0, 1.471, 19.726], [2.081, 2.942, 19.726], [2.081, 4.414, 17.645], [0.0, 0.0, 21.807], [0.0, 1.471, 23.887], [2.081, 2.942, 23.887], [2.081, 4.414, 21.807], [0.0, 0.0, 25.968], [0.0, 1.471, 28.049], [2.081, 2.942, 28.049], [2.081, 4.414, 25.968], [0.0, 0.0, 30.129], [0.0, 1.471, 32.21], [2.081, 2.942, 32.21], [2.081, 4.414, 30.129], [0.0, 5.885, 17.645], [0.0, 7.356, 19.726], [2.081, 8.828, 19.726], [2.081, 10.299, 17.645], [0.0, 5.885, 21.807], [0.0, 7.356, 23.887], [2.081, 8.828, 23.887], [2.081, 10.299, 21.807], [0.0, 5.885, 25.968], [0.0, 7.356, 28.049], [2.081, 8.828, 28.049], [2.081, 10.299, 25.968], [0.0, 5.885, 30.129], [0.0, 7.356, 32.21], [2.081, 8.828, 32.21], [2.081, 10.299, 30.129], [4.161, 0.0, 17.645], [4.161, 1.471, 19.726], [6.242, 2.942, 19.726], [6.242, 4.414, 17.645], [4.161, 0.0, 21.807], [4.161, 1.471, 23.887], [6.242, 2.942, 23.887], [6.242, 4.414, 21.807], [4.161, 0.0, 25.968], [4.161, 1.471, 28.049], [6.242, 2.942, 28.049], [6.242, 4.414, 25.968], [4.161, 0.0, 30.129], [4.161, 1.471, 32.21], [6.242, 2.942, 32.21], [6.242, 4.414, 30.129], [4.161, 5.885, 17.645], [4.161, 7.356, 19.726], [6.242, 8.828, 19.726], [6.242, 10.299, 17.645], [4.161, 5.885, 21.807], [4.161, 7.356, 23.887], [6.242, 8.828, 23.887], [6.242, 10.299, 21.807], [4.161, 5.885, 25.968], [4.161, 7.356, 28.049], [6.242, 8.828, 28.049], [6.242, 10.299, 25.968], [4.161, 5.885, 30.129], [4.161, 7.356, 32.21], [6.242, 8.828, 32.21], [6.242, 10.299, 30.129]]}, "superlattice_after_relaxing": {"cell_A": [[8.323, 0.0, 0.0], [0.0, 11.77, 0.0], [0.0, 0.0, 33.25]], "symbols": ["Mg", "S", "Mg", "S", "Mg", "Se", "Mg", "Se", "Mg", "S", "Mg", "Se", "Mg", "Se", "Mg", "Se", "Mg", "Se", "Mg", "Se", "Mg", "Se", "Mg", "Se", "Mg", "Se", "Mg", "Se", "Mg", "Se", "Mg", "Se", "Mg", "S", "Mg", "S", "Mg", "Se", "Mg", "Se", "Mg", "S", "Mg", "Se", "Mg", "Se", "Mg", "Se", "Mg", "Se", "Mg", "Se", "Mg", "Se", "Mg", "Se", "Mg", "Se", "Mg", "Se", "Mg", "Se", "Mg", "Se", "In", "P", "In", "P", "In", "P", "In", "P", "In", "P", "In", "P", "In", "P", "In", "P", "In", "P", "In", "P", "In", "P", "In", "P", "In", "P", "In", "P", "In", "P", "In", "P", "In", "P", "In", "P", "In", "P", "In", "P", "In", "P", "In", "P", "In", "P", "In", "P", "In", "P", "In", "P", "In", "P", "In", "P", "In", "P", "In", "P", "In", "P", "In", "P"], "positions_A": [[0.0, 0.051, 1.098], [0.015, 1.451, 3.123], [2.018, 2.891, 3.049], [2.056, 4.38, 1.072], [0.008, 0.02, 5.128], [0.014, 1.444, 7.264], [2.069, 2.968, 7.308], [2.059, 4.364, 5.154], [0.071, 5.874, 1.088], [0.012, 7.29, 3.116], [2.019, 8.711, 3.119], [2.058, 10.274, 1.08], [8.328, 5.885, 5.129], [0.01, 7.289, 7.27], [2.073, 8.792, 7.251], [2.06, 10.258, 5.157], [4.162, 11.747, 1.034], [4.149, 1.456, 3.117], [6.306, 2.834, 3.111], [6.264, 4.404, 1.08], [4.157, -0.048, 5.18], [4.147, 1.45, 7.266], [6.251, 2.913, 7.256], [6.265, 4.371, 5.157], [4.089, 5.798, 1.027], [4.153, 7.296, 3.107], [6.307, 8.692, 3.114], [6.266, 10.272, 1.09], [4.158, 5.818, 5.178], [4.153, 7.291, 7.273], [6.251, 8.777, 7.254], [6.266, 10.256, 5.156], [-0.0, 0.005, 9.382], [0.015, 1.45, 11.375], [2.018, 2.895, 11.309], [2.058, 4.371, 9.333], [0.006, 0.01, 13.376], [-0.001, 1.445, 15.515], [2.074, 2.958, 15.559], [2.054, 4.362, 13.41], [0.064, 5.831, 9.383], [0.012, 7.287, 11.376], [2.018, 8.716, 11.391], [2.059, 10.254, 9.346], [8.324, 5.883, 13.395], [-0.001, 7.337, 15.519], [2.075, 8.845, 15.576], [2.056, 10.252, 13.434], [4.162, 11.709, 9.336], [4.148, 1.455, 11.389], [6.306, 2.841, 11.389], [6.265, 4.378, 9.347], [4.16, -0.07, 13.442], [4.161, 1.448, 15.525], [6.247, 2.954, 15.58], [6.267, 4.366, 13.443], [4.098, 5.762, 9.339], [4.152, 7.293, 11.387], [6.307, 8.696, 11.374], [6.265, 10.252, 9.341], [4.159, 5.806, 13.459], [4.162, 7.339, 15.528], [6.247, 8.852, 15.566], [6.27, 10.252, 13.413], [-0.0, -0.044, 17.756], [-0.001, 1.539, 19.74], [2.079, 3.016, 19.715], [2.082, 4.419, 17.597], [-0.0, 0.06, 21.823], [-0.0, 1.529, 23.905], [2.079, 3.003, 23.902], [2.079, 4.469, 21.815], [-0.0, 0.059, 25.989], [-0.002, 1.518, 28.08], [2.079, 2.992, 28.07], [2.079, 4.468, 25.99], [0.001, 0.066, 30.184], [0.005, 1.486, 32.294], [2.075, 2.928, 32.151], [2.082, 4.481, 30.147], [-0.0, 5.841, 17.756], [-0.0, 7.423, 19.74], [2.079, 8.9, 19.719], [2.082, 10.306, 17.607], [-0.0, 5.944, 21.822], [-0.0, 7.412, 23.905], [2.079, 8.884, 23.896], [2.08, 10.355, 21.815], [-0.0, 5.943, 25.99], [-0.002, 7.413, 28.074], [2.079, 8.886, 28.054], [2.079, 10.357, 25.976], [-0.0, 5.95, 30.167], [0.009, 7.336, 32.294], [2.077, 8.773, 32.103], [2.083, 10.364, 30.134], [4.161, -0.037, 17.764], [4.161, 1.541, 19.747], [6.242, 3.015, 19.72], [6.239, 4.421, 17.607], [4.16, 0.058, 21.825], [4.16, 1.53, 23.905], [6.242, 3.0, 23.897], [6.242, 4.47, 21.816], [4.16, 0.057, 25.985], [4.162, 1.521, 28.07], [6.242, 2.996, 28.055], [6.242, 4.47, 25.979], [4.159, 0.075, 30.174], [4.155, 1.491, 32.285], [6.246, 2.903, 32.11], [6.24, 4.48, 30.128], [4.16, 5.848, 17.764], [4.161, 7.425, 19.747], [6.242, 8.9, 19.718], [6.239, 10.306, 17.604], [4.16, 5.942, 21.825], [4.16, 7.413, 23.905], [6.242, 8.884, 23.899], [6.242, 10.354, 21.816], [4.161, 5.941, 25.987], [4.162, 7.415, 28.065], [6.242, 8.892, 28.065], [6.242, 10.357, 25.981], [4.161, 5.959, 30.158], [4.152, 7.338, 32.287], [6.246, 8.755, 32.127], [6.239, 10.359, 30.157]]}, "run_times": ["r²SCAN+rVV10 relaxation of a strained layer in VASP, 2 runs (4 to 32 atoms): 53 to 4,487 s each on 16 vCPUs (AMD EPYC, Intel Xeon).", "r²SCAN and HSE06 levels of a strained layer in VASP, 2 runs (4 to 32 atoms): 90 to 1,513 s each on 16 vCPUs (AMD EPYC, Intel Xeon).", "r²SCAN levels of a strained layer, without and with spin–orbit coupling, in VASP, 2 runs (4 to 32 atoms): 52 to 383 s each on 16 vCPUs (AMD EPYC, Intel Xeon).", "r²SCAN relaxation of the superlattice in VASP (128 atoms): 3,185 s on 60 vCPUs (Intel Xeon)."]}